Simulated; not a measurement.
{"formula": "LiScNiSn", "space_group": "F-43m", "property": "Mössbauer parameters", "of": {"nucleus": "119Sn"}, "method": {"name": "r²SCAN", "program": "dft", "known_error": "In our tests its isomer shifts missed 27 measured ones by 0.12 mm/s on average, and its splittings were typically a quarter off, and too large for tin(II)."}, "notes": ["The parameters are for atoms at rest. Velocities are for the γ ray of 23.87 keV.", "The isomer shift is against CaSnO₃ or SnO₂, from the density at the nucleus by a straight line that is fitted to the measured shifts of 27 sites. How well it ranks similar crystals hasn't been tested.", "The values leave out spin–orbit coupling.", "The remaining notes are on the crystal's structure and ground state.", "In an intermetallic compound, boride, carbide or silicide of a transition metal, the gap in r²SCAN can be too wide as well as too narrow."], "structure": {"cell": {"a": 6.289}, "sites": [["Li", "4a", 0, 0, 0], ["Sc", "4c", 0.25, 0.25, 0.25], ["Ni", "4b", 0.5, 0.5, 0.5], ["Sn", "4d", 0.75, 0.75, 0.75]], "relaxed_in": "r²SCAN", "starting_structure": "a calculated one from the Open Quantum Materials Database"}, "values": {"sites": {"Sn": {"isomer_shift_mm_per_s": 1.42, "quadrupole_splitting_mm_per_s": 0}}}, "ground_state": {"method": "r²SCAN", "program": "dft", "energy_above_hull_meV_per_atom": 0, "magnetic_order": "none"}, "notes_on_the_results": {"notes": ["By Löwdin's projections, Sn's valence shell holds 1.37 s and 3.67 p electrons. These counts move charge from anions to cations, so they compare only between sites with like neighbours, and to about 0.03 electron. In a few test crystals an s electron was worth about +3.6 mm/s of shift, and a p electron −0.4."]}, "run_times": {"this_property": ["r²SCAN single point with electric field gradients (4 atoms, 9×9×9 k-mesh): 10 s on 4 vCPUs (Intel Xeon).", "r²SCAN single point (4 atoms, 9×9×9 k-mesh): 8 s on 4 vCPUs (Intel Xeon).", "Together these used 72 vCPU-seconds."]}}